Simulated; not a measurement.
{"formula": "Co4RhPd", "space_group": "F-43m", "property": "relaxed structure and formation energy", "method": {"name": "r²SCAN", "program": "dft", "known_error": "On magnetic metals in our tests, it missed measured formation enthalpies by 0.08 eV per atom and volumes by 2% on average. Its competing phases and elements may have used any of our builds. Put on one zero, their energies agreed within 0.13 meV per atom in nine of ten, but about one magnetic run in fifty ended in another state."}, "notes": ["A learned potential took the relaxation's first steps, and DFT finished it. No distortion of lower symmetry was looked for, except any that an order of spins or orbitals brings, so the crystal may be unstable against one.", "The hull is built from a list of measured and predicted phases of these elements, in the same method. Most of those were relaxed by a learned potential and then loosely by DFT, which in a few left the potential's cell as it was.", "In our tests the cohesive energies of 22 transition metals missed by 0.4 eV per atom on average, and a compound carries its elements' errors in proportion.", "The states at the Fermi level are averaged over about 0.1 eV.", "Our list of phases has no other structure of this formula, so none was compared.", "r²SCAN puts the magnetic metals Cr, Fe and Co too low in energy beside many of their compounds, so one that has been made can seem unstable, most of all where that element is among its competing phases. In our tests, the formation energies of CoSb, Co₂P, Zr₂Co, HfCo₂, FeGe, FeSi and Cr₃Si lay about 0.1 to 0.2 eV per atom above measured ones, but those of Pt's alloys with Cr or Fe (CrPt₃, FePt, FePt₃ and Fe₃Pt) lay about as far below.", "The calculation leaves out spin–orbit coupling, which is strong on Rh, and can change or remove the moments, and with them the order and any gap.", "r²SCAN can give a metal moments that are too large, or that the real one lacks, and can choose the wrong order."], "values": {"formation_energy_eV_per_atom": -0.004, "energy_above_hull_meV_per_atom": 13, "cohesive_energy_eV_per_atom": 4.74, "band_gap_eV": 0.0, "states_at_fermi_level_per_eV_per_atom": 0.91, "unenhanced_sommerfeld_coefficient_mJ_per_K2_per_mol_of_atoms": 2.14, "density_g_per_cm3": 10.09, "volume_Å3_per_atom": 12.21, "magnetic_order": "ferromagnetic", "kind_of_order_is_decided_in_this_method": true, "net_moment_μB_per_formula_unit": 9.07, "dimensions_of_bonding": 3, "is_polar": false, "nearest_neighbours_Å": {"Co–Co": 2.34, "Co–Pd": 2.75, "Co–Rh": 2.75}, "neighbours": {"Co": "6 Co (3 at 2.34 and 3 at 2.35 Å), 3 Rh at 2.75 Å and 3 Pd at 2.75 Å [icosahedron]", "Rh": "12 Co at 2.75 Å and 4 Pd at 2.88 Å", "Pd": "12 Co at 2.75 Å and 4 Rh at 2.88 Å"}, "lowest_mixture_of_other_formulas": [{"formula": "Co", "share_of_atoms": 0.389}, {"formula": "Co7Rh6", "space_group": "R-3m", "share_of_atoms": 0.361, "formation_energy_eV_per_atom": -0.029, "structure_is_from": "our own calculations"}, {"formula": "CoPd2", "space_group": "I4/mmm", "share_of_atoms": 0.25, "formation_energy_eV_per_atom": -0.025, "structure_is_from": "Alexandria"}], "energy_above_that_mixture_meV_per_atom": 13}, "structure": {"cell": {"a": 6.642}, "sites": [["Co", "16e", 0.6253, 0.6253, 0.6253], ["Rh", "4a", 0, 0, 0], ["Pd", "4c", 0.25, 0.25, 0.25]], "relaxed_in": "r²SCAN", "before_relaxation": {"source": "a calculated one from the Alexandria database", "space_group": "F-43m", "cell": {"a": 6.686}, "sites": [["Co", "16e", 0.625, 0.625, 0.625], ["Rh", "4a", 0, 0, 0], ["Pd", "4c", 0.25, 0.25, 0.25]]}}, "notes_on_the_results": {"notes": ["The formation energy is relative to ferromagnetic fcc Co (lower in r²SCAN than its usual form), fcc Rh and fcc Pd (ferromagnetic in r²SCAN, unlike the real metal; the moments lower that metal by about 10 meV per Pd atom)."]}, "run_times": {"relaxation_and_ground_state": ["The learned potential PET-OMat, first guess at the structure, which DFT may not use (6 atoms): 9 s on 4 vCPUs (AMD EPYC).", "r²SCAN single point, 12 runs: from 5 s (6 atoms, 432 k-points, light settings) to 29 s (12 atoms, 216 k-points, spin-polarised, light settings) on 4 vCPUs, summing to 2.8 min.", "r²SCAN single point, 3 runs (12 atoms, spin-polarised): from 13 s to 28 s (both of those: 216 k-points, light settings) on 16 vCPUs (AMD EPYC), summing to 62 s.", "r²SCAN relaxation (6 atoms, 8×8×8 k-mesh, spin-polarised, 4 steps): 16 s on 4 vCPUs (AMD EPYC).", "r²SCAN relaxation, 2 runs (spin-polarised, 6 steps): 21 s (6 atoms, 8×8×8 k-mesh) and 25 s (12 atoms, 256 k-points) on 16 vCPUs (AMD EPYC).", "r²SCAN single point with band energies (6 atoms, 11×11×11 k-mesh, bands at 108 k-points, spin-polarised): 38 s on 4 vCPUs (AMD EPYC).", "Together these used 44 vCPU-minutes."]}}